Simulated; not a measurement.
{"series": "CHCHCHCHCC* → CCHCHCHCC* + H*, on the clean faces of conductors", "what_changes": "the face", "about": "These values are gathered from the members' own records, and the series may have further members that aren't given here. A pair of members is compared in the methods that have both. The methods disagree on it if two put it in opposite orders, each by more than any stated margin, and it's otherwise too close to tell if one is within that margin. Signs are counted likewise. A percentage is null where the mean size is within the margin. Agreement between methods doesn't show that they're right.", "quantities": [{"quantity": "the reaction's energy, in eV", "methods_and_checks": ["Plane-wave PAW DFT. rev-vdW-DF2 made the structures and vibrations, from starts that learned potentials proposed, and r²SCAN+rVV10, optB88-vdW and RPBE are single points on those structures. optB88-vdW is close kin to rev-vdW-DF2, so their agreement shows little, and RPBE has no dispersion, so it binds large fragments too weakly. A star marks what is adsorbed. Each fragment is alone in its cell on a clean face, where a film that grows is crowded and rough. Energies are electronic, with no zero-point energy unless they say so. Against 9 binding energies of H, O and small molecules on Ru, Rh and Ir, derived from measurements, the mean absolute error was 0.33 eV (29% of the mean size) in rev-vdW-DF2, 0.49 (43%) in r²SCAN+rVV10, 0.33 (29%) in optB88-vdW and 0.29 (25%) in RPBE. In rev-vdW-DF2, all of them were too strong. RPBE's error is mostly that of NH₃ and two alkanes, which it binds too weakly or not at all. In rev-vdW-DF2, 7 differences between them of over 0.2 eV (0.61 on average) were 25% off, and 100% had the right sign. So rev-vdW-DF2 missed our pass mark (0.2 eV and 25%, with differences under 50% off and 85% right in sign). Trends between faces are barely tested. No measured case had a halogen, a precursor or a large ligand, or was on Mo or a compound."], "members": [{"member": "Cu(111)", "rev-vdW-DF2": 0.15, "r²SCAN+rVV10": 0.08, "optB88-vdW": 0.2, "RPBE": 0.13}, {"member": "Mo(111)", "rev-vdW-DF2": -0.65, "r²SCAN+rVV10": -0.65, "optB88-vdW": -0.57, "RPBE": -0.52}, {"member": "Rh(100)", "rev-vdW-DF2": -0.1, "r²SCAN+rVV10": -0.1, "optB88-vdW": -0.06, "RPBE": -0.23}, {"member": "tetragonal WSi₂(112)", "note": "CHCHCHCHCC* moves an atom of the slab by 0.87 Å, so it doesn't simply lie on the face as that was cut.", "rev-vdW-DF2": -0.1, "r²SCAN+rVV10": -0.21, "optB88-vdW": 0.03, "RPBE": 0.03}, {"member": "β-Mo₂N(001)", "rev-vdW-DF2": -0.24, "r²SCAN+rVV10": -0.08, "optB88-vdW": -0.16, "RPBE": -0.28}], "agreement": {"margin": 0.05, "all methods but RPBE": {"on_each_member's_sign": {"agree": 4, "disagree": 0, "too_close_to_tell": 1}, "on_each_pair's_order": {"agree": 7, "disagree": 2, "too_close_to_tell": 1}}, "all methods": {"on_each_member's_sign": {"agree": 4, "disagree": 0, "too_close_to_tell": 1}, "on_each_pair's_order": {"agree": 7, "disagree": 2, "too_close_to_tell": 1}}, "r²SCAN+rVV10 against rev-vdW-DF2": {"on_each_member's_sign": {"agree": 5, "disagree": 0}, "on_each_pair's_order": {"agree": 7, "disagree": 1, "too_close_to_tell": 2}, "mean_difference": -0.004, "mean_absolute_difference_as_percent_of_the_mean_size": 27.4, "mean_absolute_difference_in_changes_between_members_as_percent_of_their_mean_size": 35.1}, "optB88-vdW against rev-vdW-DF2": {"on_each_member's_sign": {"agree": 4, "disagree": 0, "too_close_to_tell": 1}, "on_each_pair's_order": {"agree": 9, "disagree": 0, "too_close_to_tell": 1}, "mean_difference": 0.076, "mean_absolute_difference_as_percent_of_the_mean_size": 30.6, "mean_absolute_difference_in_changes_between_members_as_percent_of_their_mean_size": 12.1}, "RPBE against rev-vdW-DF2": {"on_each_member's_sign": {"agree": 4, "disagree": 0, "too_close_to_tell": 1}, "on_each_pair's_order": {"agree": 8, "disagree": 0, "too_close_to_tell": 2}, "mean_difference": 0.014, "mean_absolute_difference_as_percent_of_the_mean_size": 36.3, "mean_absolute_difference_in_changes_between_members_as_percent_of_their_mean_size": 39.7}}}, {"quantity": "the barrier, as the rise from the reactants to the highest of them, the top and the products, in eV", "methods_and_checks": ["Plane-wave PAW DFT. rev-vdW-DF2 made the structures and vibrations, from starts that learned potentials proposed, and r²SCAN+rVV10, optB88-vdW and RPBE are single points on those structures. optB88-vdW is close kin to rev-vdW-DF2, so their agreement shows little, and RPBE has no dispersion, so it binds large fragments too weakly. A star marks what is adsorbed. Each fragment is alone in its cell on a clean face, where a film that grows is crowded and rough. Energies are electronic, with no zero-point energy unless they say so. Against 15 barriers of small molecules on Ru, Rh, Ir and NiAl, derived from measurements (three are those of functionals that match molecular beams, one of them RPBE), the mean absolute error was 0.41 eV (46% of the mean size) in rev-vdW-DF2, 0.50 (55%) in r²SCAN+rVV10, 0.35 (39%) in optB88-vdW and 0.16 (18%) in RPBE. On average rev-vdW-DF2 put the 7 from the gas 0.56 eV (77%) too low, the 5 splittings on the surface 0.29 eV (31%) too low and the 3 recombinations 0.28 eV (22%) too high. In rev-vdW-DF2, 29 differences between them of over 0.2 eV (0.87 on average) were 58% off, and 86% had the right sign. So rev-vdW-DF2 missed our pass mark (0.2 eV and 25%, with differences under 50% off and 85% right in sign). RPBE met it. Trends between faces are barely tested. No measured case had a halogen, a precursor or a large ligand, or was on Mo or a silicide."], "members": [{"member": "Cu(111)", "rev-vdW-DF2": 0.83, "r²SCAN+rVV10": 0.84, "optB88-vdW": 0.89, "RPBE": 0.78}, {"member": "Mo(111)", "rev-vdW-DF2": 0.14, "r²SCAN+rVV10": 0.19, "optB88-vdW": 0.28, "RPBE": 0.3}, {"member": "Rh(100)", "rev-vdW-DF2": 0.63, "r²SCAN+rVV10": 0.61, "optB88-vdW": 0.76, "RPBE": 0.72}, {"member": "tetragonal WSi₂(112)", "note": "CHCHCHCHCC* moves an atom of the slab by 0.87 Å, so it doesn't simply lie on the face as that was cut. The top moves an atom of the slab by 0.77 Å, so it doesn't simply lie on the face as that was cut.", "rev-vdW-DF2": 1.22, "r²SCAN+rVV10": 1.27, "optB88-vdW": 1.39, "RPBE": 1.39}, {"member": "β-Mo₂N(001)", "rev-vdW-DF2": 0.57, "r²SCAN+rVV10": 0.71, "optB88-vdW": 0.63, "RPBE": 0.51}], "agreement": {"margin": 0.05, "all methods but RPBE": {"on_each_member's_sign": {"agree": 5, "disagree": 0}, "on_each_pair's_order": {"agree": 9, "disagree": 1}}, "all methods": {"on_each_member's_sign": {"agree": 5, "disagree": 0}, "on_each_pair's_order": {"agree": 9, "disagree": 1}}, "r²SCAN+rVV10 against rev-vdW-DF2": {"on_each_member's_sign": {"agree": 5, "disagree": 0}, "on_each_pair's_order": {"agree": 9, "disagree": 1}, "mean_difference": 0.046, "mean_absolute_difference_as_percent_of_the_mean_size": 8.0, "mean_absolute_difference_in_changes_between_members_as_percent_of_their_mean_size": 14.9}, "optB88-vdW against rev-vdW-DF2": {"on_each_member's_sign": {"agree": 5, "disagree": 0}, "on_each_pair's_order": {"agree": 10, "disagree": 0}, "mean_difference": 0.112, "mean_absolute_difference_as_percent_of_the_mean_size": 16.5, "mean_absolute_difference_in_changes_between_members_as_percent_of_their_mean_size": 12.4}, "RPBE against rev-vdW-DF2": {"on_each_member's_sign": {"agree": 5, "disagree": 0}, "on_each_pair's_order": {"agree": 10, "disagree": 0}, "mean_difference": 0.062, "mean_absolute_difference_as_percent_of_the_mean_size": 15.6, "mean_absolute_difference_in_changes_between_members_as_percent_of_their_mean_size": 27.7}}}]}